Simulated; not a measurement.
{"material": "YCu₂ on AlGaN₂(10-10)", "family": "contacts to nitride semiconductors", "design": {"semiconductor": "AlGaN2", "face": "(10-10)", "contact": "YCu2"}, "name": "YCu₂ on AlGaN₂(10-10)", "semiconductor": "AlGaN2", "semiconductor_face": "(10-10)", "contact": "YCu2", "contact_structure": "relaxed from COD 2310298", "contact_space_group": "Imma", "spin": "none, so any magnetic order is left out", "terminating_element": null, "segregated_element": null, "method": "Periodic cells of alternating semiconductor and contact, each with two interfaces and its own orientation of the contact, which takes the strain. The learned potential PET-MAD chose each cell's endings and arrangement. Our DFT code then relaxed all but the semiconductor's middle in r²SCAN (PAW, 480 eV). A barrier joins r²SCAN's Fermi level to the bulk's HSE06 band edges through the electrostatic potential in that middle, with spin–orbit coupling in the valence edge. It is the named face's, and the interface energy is the mean of that face's and the opposite one's. The interface energy is against the bulk semiconductor and the strained contact, whose strain energy is the learned potential's, at the chemical potentials given, which are in the middle of any range that is left free, and against the pure element for any added atoms. That with no reservoir has each cell at the potentials that favour it least, of those that the two crystals allow with the difference between the two mixed elements held as given. A relaxation has settled once its forces are under 0.12 eV/Å and the next step promises under 0.03 eV, or once they are under 0.35 eV/Å and two steps have gained under 0.03 eV.", "check_against_measurements": {"summary": "This method failed its comparison with measurements on such contacts. Against published electron barriers of 13 contacts on GaN and AlN, it was 1.16 eV off (root mean square), though studies of n-type and p-type layers differ by more than that among themselves. Within one study, the difference between two contacts was 1.00 eV off, which is worse than the 0.42 eV of predicting none. AlGaN₂, BN, most compounds and interface energies are unchecked. That comparison came before the search was made to favour stoichiometric faces, and a rerun of most of its cases was still worse than predicting none. The calculated gaps of GaN and AlN are 3.15 and 5.61 eV, against a measured 3.43 (Liu et al., MRS Proceedings) and 6.02 (Physical Review B 82, 075208, 2010). So these values are this method's, and aren't known to be a real contact's.", "properties": {}}, "notes": ["this face is nonpolar, but the ordered crystal's two sides differ, so the barrier is one side's, and is rough, as the potential's slope in the semiconductor's middle is followed in a straight line to the face", "every interface is clean and at 0 K; the search lets the outer 3 to 4 Å of each crystal mix, which for a reactive metal can take up most or all of the contact, as that may be only 11 Å thick", "the search is short and can miss the lowest arrangement, and the barriers have no image lowering or band bending", "the k-mesh is shifted to leave out the zone's centre, so states at a band's very edge aren't sampled; a negative barrier means that the Fermi level lies in the band, and its size is rough", "VASP supplied the band edges' small steps from the k-mesh to the true extrema, and the spin–orbit shift", "the two mixed elements' chemical potentials differ as the energies of formation of AlN and GaN do, or as nearly as the contact allows", "in choosing the cells, any more or less N than a stoichiometric face has was priced at whichever end of the semiconductor's range of chemical potentials favours it least", "AlGaN₂ is an ordered crystal, which stands for the alloy with equal parts"], "caution": "Some of these results are doubtful; see the notes after them.", "electron_barrier_eV": 1.89, "hole_barrier_eV": 2.29, "hse06_band_gap_eV": 4.18, "interface_energy_J_per_m2": 0.06, "interface_energy_with_no_reservoir_J_per_m2": 0.37, "values_are": "means over the cells", "cells_without_a_result": 0, "barrier_standard_error_eV": 0.19, "barrier_standard_error_is": "from the 0.27 eV by which such a contact's cells usually scatter", "chemical_potentials_against_the_elements_eV": {"Al": -2.6, "Ga": -0.65, "N": -0.65, "Y": -0.39, "Cu": -0.19}, "cells": [{"contact_face": "(011)", "contact_strains_percent": [2.3, -1.7], "area_angstrom2": 64.1, "formula": "Al32Cu39Ga36N69Y23", "electron_barrier_eV": 1.78, "hole_barrier_eV": 2.41, "interface_energy_J_per_m2": 0.03, "rough_electron_barrier_at_the_opposite_face_eV": 1.93, "k_mesh": [4, 4, 1], "largest_force_eV_per_angstrom": 0.077, "relaxation_settled": true, "thickest_mixed_layer_angstrom": 2.6, "contact_atoms": 62, "contact_atoms_over_3.6_angstrom_from_the_semiconductors": 40, "structure_from_the_learned_potential": {"lattice_angstrom": [[6.291, 5.098, 0.0], [-6.291, 5.098, 0.0], [-3.929, -1.783, 41.197]], "species": ["Cu", "Cu", "Y", "Y", "Y", "Cu", "Cu", "Cu", "Cu", "Cu", "Cu", "Cu", "Cu", "Ga", "Cu", "Cu", "Y", "Y", "Ga", "Y", "Y", "Y", "N", "N", "Ga", "Ga", "N", "N", "Al", "N", "N", "Al", "Al", "Al", "N", "N", "N", "N", "N", "Ga", "N", "Ga", "Ga", "Ga", "Al", "N", "Al", "N", "Al", "N", "Al", "N", "Ga", "N", "Ga", "N", "Ga", "N", "Ga", "N", "Al", "N", "Al", "N", "Al", "N", "Al", "N", "Ga", "N", "Ga", "N", "Ga", "N", "Ga", "N", "Al", "N", "Al", "N", "Al", "N", "Al", "N", "Ga", "N", "Ga", "N", "Ga", "N", "Ga", "N", "Al", "N", "Al", "N", "Al", "N", "Al", "N", "Ga", "N", "Ga", "N", "Ga", "N", "Ga", "N", "Al", "N", "Al", "N", "Al", "N", "Al", "N", "Ga", "N", "Ga", "N", "Ga", "N", "Ga", "N", "Al", "Al", "Al", "Al", "N", "N", "N", "N", "N", "N", "N", "N", "Ga", "Ga", "Ga", "Ga", "Al", "Al", "Al", "Al", "N", "N", "N", "N", "N", "N", "N", "N", "Ga", "Ga", "Ga", "Ga", "Y", "Y", "N", "Y", "Cu", "Cu", "Cu", "Y", "Y", "Y", "Cu", "Cu", "Cu", "Cu", "Cu", "Cu", "Cu", "Cu", "Cu", "Cu", "Cu", "Cu", "Y", "Y", "Y", "Y", "Y", "Y", "Cu", "Cu", "Cu", "Cu", "Cu", "Cu", "Cu", "Cu", "Cu", "Cu", "Cu", "Cu", "Y", "Y", "Y"], "cartesian_positions_angstrom": [[0.245, 1.929, -15.895], [-1.765, 7.098, -15.791], [0.28, 9.295, -15.782], [2.383, 4.111, -15.644], [-1.919, 4.048, -15.617], [2.234, 7.11, -15.286], [-4.073, 6.278, -14.711], [4.553, 6.25, -14.644], [0.223, 5.742, -14.6], [0.277, 3.161, -13.882], [4.51, 3.734, -13.821], [-4.006, 3.997, -13.585], [-1.959, 6.355, -13.562], [0.31, 7.69, -13.152], [-2.024, 2.988, -12.782], [2.458, 2.746, -12.737], [0.176, 0.555, -12.256], [3.055, 5.549, -12.153], [-3.116, 5.476, -11.626], [-0.11, 4.903, -11.616], [-1.673, 8.003, -10.75], [1.87, 8.038, -10.608], [4.742, 5.394, -10.575], [1.592, 5.786, -10.49], [-1.333, 2.329, -10.502], [1.433, 2.453, -10.494], [-4.711, 5.41, -10.438], [-1.67, 5.786, -10.378], [1.591, 5.153, -8.712], [-1.6, 3.18, -8.719], [1.598, 3.212, -8.701], [-1.608, 5.123, -8.64], [4.73, 5.107, -8.642], [-4.72, 5.119, -8.546], [-1.557, 8.339, -8.564], [1.566, 8.348, -8.484], [3.149, 5.683, -7.744], [-0.002, 5.653, -7.745], [-0.01, 0.627, -7.728], [0.005, 2.575, -7.736], [-3.144, 5.695, -7.689], [-3.129, 7.654, -7.714], [-0.014, 7.623, -7.69], [3.152, 7.627, -7.683], [0.003, 5.108, -5.907], [-0.001, 3.216, -5.925], [-3.143, 5.11, -5.88], [-3.13, 3.214, -5.894], [3.145, 5.105, -5.905], [3.134, 3.214, -5.906], [-0.004, 0.012, -5.896], [-0.003, 8.309, -5.887], [-1.573, 2.55, -4.994], [4.718, 5.681, -4.994], [1.573, 7.647, -4.994], [1.573, 5.681, -4.994], [1.573, 2.55, -4.994], [-4.718, 5.681, -4.994], [-1.573, 7.647, -4.994], [-1.573, 5.681, -4.994], [1.573, 5.109, -3.178], [1.573, 3.217, -3.178], [-1.573, 5.109, -3.178], [-1.573, 3.217, -3.178], [4.718, 5.109, -3.178], [-1.573, 8.314, -3.178], [-4.718, 5.109, -3.178], [1.573, 8.314, -3.178], [0.0, 2.55, -2.27], [0.0, 0.584, -2.27], [-3.145, 2.55, -2.27], [3.145, 5.681, -2.27], [3.145, 2.55, -2.27], [-3.145, 5.681, -2.27], [0.0, 7.647, -2.27], [0.0, 5.681, -2.27], [3.145, 5.109, -0.454], [3.145, 3.217, -0.454], [0.0, 5.109, -0.454], [0.0, 3.217, -0.454], [0.0, 0.012, -0.454], [0.0, 8.314, -0.454], [-3.145, 5.109, -0.454], [-3.145, 3.217, -0.454], [1.573, 2.55, 0.454], [-4.718, 5.681, 0.454], [-1.573, 2.55, 0.454], [4.718, 5.681, 0.454], [-1.573, 7.647, 0.454], [-1.573, 5.681, 0.454], [1.573, 7.647, 0.454], [1.573, 5.681, 0.454], [4.718, 5.109, 2.27], [-1.573, 8.314, 2.27], [1.573, 5.109, 2.27], [1.573, 3.217, 2.27], [-4.718, 5.109, 2.27], [1.573, 8.314, 2.27], [-1.573, 5.109, 2.27], [-1.573, 3.217, 2.27], [3.145, 2.55, 3.178], [-3.145, 5.681, 3.178], [0.0, 2.55, 3.178], [0.0, 0.584, 3.178], [0.0, 7.647, 3.178], [0.0, 5.681, 3.178], [-3.145, 2.55, 3.178], [3.145, 5.681, 3.178], [0.0, 0.012, 4.994], [0.0, 8.314, 4.994], [3.145, 5.109, 4.994], [3.145, 3.217, 4.994], [-3.145, 5.109, 4.994], [-3.145, 3.217, 4.994], [0.0, 5.109, 4.994], [0.0, 3.217, 4.994], [-1.573, 7.656, 5.902], [-1.574, 5.69, 5.883], [1.574, 2.553, 5.899], [-4.719, 5.686, 5.9], [1.573, 7.652, 5.9], [1.574, 5.687, 5.896], [-1.573, 2.548, 5.899], [4.717, 5.683, 5.911], [-1.575, 5.108, 7.668], [1.577, 5.112, 7.695], [-4.717, 5.112, 7.701], [4.716, 5.114, 7.724], [1.579, 8.316, 7.734], [1.569, 3.217, 7.733], [-1.573, 8.32, 7.737], [-1.573, 3.212, 7.735], [-0.014, 5.704, 8.559], [-3.129, 5.698, 8.578], [0.011, 0.577, 8.625], [3.131, 5.674, 8.63], [0.003, 2.532, 8.632], [0.004, 7.671, 8.639], [3.144, 7.631, 8.637], [-3.147, 7.667, 8.642], [-0.028, 5.107, 10.304], [-3.105, 5.1, 10.335], [0.024, 10.218, 10.444], [3.114, 5.123, 10.455], [0.008, 3.224, 10.475], [-3.149, 3.216, 10.484], [3.145, 3.222, 10.496], [0.003, 8.318, 10.496], [4.717, 5.72, 11.283], [-4.647, 5.678, 11.293], [1.486, 5.674, 11.304], [-1.562, 5.63, 11.375], [-1.568, 2.592, 11.401], [-1.572, 7.647, 11.42], [1.587, 2.571, 11.453], [1.559, 7.657, 11.458], [0.207, 5.242, 13.145], [-3.551, 5.32, 13.221], [-1.497, 2.907, 13.363], [4.753, 5.469, 13.482], [0.603, 2.416, 13.694], [2.568, 7.533, 13.695], [-1.581, 7.601, 13.851], [0.581, 8.103, 15.578], [-1.57, 3.051, 15.588], [2.566, 3.041, 15.59], [0.565, 0.91, 15.627], [2.618, 6.027, 15.64], [-1.578, 6.105, 15.706], [0.515, 5.082, 16.416], [-3.646, 5.069, 16.449], [4.731, 5.104, 16.498], [-1.566, 7.929, 17.578], [0.531, 2.801, 17.596], [2.624, 7.896, 17.602], [-1.566, 1.852, 18.457], [0.524, 6.938, 18.399], [-3.654, 6.942, 18.399], [2.614, 4.889, 18.519], [-1.563, 4.899, 18.52], [-5.751, 4.891, 18.504], [-1.554, 7.732, 20.537], [0.529, 2.639, 20.54], [2.614, 7.732, 20.548], [-3.66, 5.696, 20.611], [4.73, 5.675, 20.618], [0.526, 5.683, 20.612], [2.621, 4.736, 21.472], [-1.583, 4.742, 21.455], [-5.733, 4.73, 21.448], [2.654, 2.463, 22.507], [-1.564, 2.466, 22.548], [0.501, 7.567, 22.573], [2.611, 6.603, 23.313], [-1.586, 6.602, 23.465], [0.562, 1.529, 23.341], [0.444, 4.569, 23.457], [-3.63, 4.514, 23.516], [4.781, 4.593, 23.436]]}, "structure_relaxed_in_r2scan": {"lattice_angstrom": [[6.291, 5.098, 0.0], [-6.291, 5.098, 0.0], [-3.944, -1.763, 41.169]], "species": ["Cu", "Cu", "Y", "Y", "Y", "Cu", "Cu", "Cu", "Cu", "Cu", "Cu", "Cu", "Cu", "Ga", "Cu", "Cu", "Y", "Y", "Ga", "Y", "Y", "Y", "N", "N", "Ga", "Ga", "N", "N", "Al", "N", "N", "Al", "Al", "Al", "N", "N", "N", "N", "N", "Ga", "N", "Ga", "Ga", "Ga", "Al", "N", "Al", "N", "Al", "N", "Al", "N", "Ga", "N", "Ga", "N", "Ga", "N", "Ga", "N", "Al", "N", "Al", "N", "Al", "N", "Al", "N", "Ga", "N", "Ga", "N", "Ga", "N", "Ga", "N", "Al", "N", "Al", "N", "Al", "N", "Al", "N", "Ga", "N", "Ga", "N", "Ga", "N", "Ga", "N", "Al", "N", "Al", "N", "Al", "N", "Al", "N", "Ga", "N", "Ga", "N", "Ga", "N", "Ga", "N", "Al", "N", "Al", "N", "Al", "N", "Al", "N", "Ga", "N", "Ga", "N", "Ga", "N", "Ga", "N", "Al", "Al", "Al", "Al", "N", "N", "N", "N", "N", "N", "N", "N", "Ga", "Ga", "Ga", "Ga", "Al", "Al", "Al", "Al", "N", "N", "N", "N", "N", "N", "N", "N", "Ga", "Ga", "Ga", "Ga", "Y", "Y", "N", "Y", "Cu", "Cu", "Cu", "Y", "Y", "Y", "Cu", "Cu", "Cu", "Cu", "Cu", "Cu", "Cu", "Cu", "Cu", "Cu", "Cu", "Cu", "Y", "Y", "Y", "Y", "Y", "Y", "Cu", "Cu", "Cu", "Cu", "Cu", "Cu", "Cu", "Cu", "Cu", "Cu", "Cu", "Cu", "Y", "Y", "Y"], "cartesian_positions_angstrom": [[0.233, 1.953, -15.929], [-1.765, 7.104, -15.744], [0.287, 9.32, -15.774], [2.415, 4.154, -15.58], [-1.925, 4.035, -15.641], [2.242, 7.138, -15.17], [-4.112, 6.34, -14.715], [4.57, 6.274, -14.637], [0.192, 5.759, -14.633], [0.277, 3.124, -13.9], [4.539, 3.679, -13.766], [-3.962, 4.1, -13.567], [-2.013, 6.261, -13.557], [0.382, 7.686, -13.192], [-2.014, 2.984, -12.803], [2.436, 2.754, -12.732], [0.161, 0.562, -12.25], [3.065, 5.567, -12.139], [-3.121, 5.502, -11.574], [-0.091, 4.896, -11.632], [-1.646, 8.016, -10.768], [1.864, 8.047, -10.608], [4.747, 5.428, -10.546], [1.585, 5.794, -10.481], [-1.339, 2.343, -10.496], [1.445, 2.451, -10.484], [-4.717, 5.418, -10.419], [-1.642, 5.806, -10.375], [1.588, 5.148, -8.71], [-1.598, 3.186, -8.712], [1.589, 3.208, -8.691], [-1.603, 5.126, -8.642], [4.729, 5.111, -8.642], [-4.724, 5.119, -8.542], [-1.558, 8.343, -8.577], [1.566, 8.35, -8.487], [3.147, 5.682, -7.735], [-0.001, 5.656, -7.737], [-0.013, 0.629, -7.716], [0.001, 2.579, -7.734], [-3.143, 5.696, -7.687], [-3.128, 7.654, -7.724], [-0.016, 7.621, -7.701], [3.151, 7.628, -7.69], [0.002, 5.109, -5.91], [-0.001, 3.217, -5.916], [-3.142, 5.108, -5.887], [-3.132, 3.213, -5.892], [3.144, 5.104, -5.91], [3.137, 3.213, -5.905], [-0.006, 0.009, -5.901], [-0.004, 8.307, -5.887], [-1.573, 2.55, -4.994], [4.718, 5.681, -4.994], [1.573, 7.647, -4.994], [1.573, 5.681, -4.994], [1.573, 2.55, -4.994], [-4.718, 5.681, -4.994], [-1.573, 7.647, -4.994], [-1.573, 5.681, -4.994], [1.573, 5.109, -3.178], [1.573, 3.217, -3.178], [-1.573, 5.109, -3.178], [-1.573, 3.217, -3.178], [4.718, 5.109, -3.178], [-1.573, 8.314, -3.178], [-4.718, 5.109, -3.178], [1.573, 8.314, -3.178], [0.0, 2.55, -2.27], [0.0, 0.584, -2.27], [-3.145, 2.55, -2.27], [3.145, 5.681, -2.27], [3.145, 2.55, -2.27], [-3.145, 5.681, -2.27], [0.0, 7.647, -2.27], [0.0, 5.681, -2.27], [3.145, 5.109, -0.454], [3.145, 3.217, -0.454], [0.0, 5.109, -0.454], [0.0, 3.217, -0.454], [0.0, 0.012, -0.454], [0.0, 8.314, -0.454], [-3.145, 5.109, -0.454], [-3.145, 3.217, -0.454], [1.573, 2.55, 0.454], [-4.718, 5.681, 0.454], [-1.573, 2.55, 0.454], [4.718, 5.681, 0.454], [-1.573, 7.647, 0.454], [-1.573, 5.681, 0.454], [1.573, 7.647, 0.454], [1.573, 5.681, 0.454], [4.718, 5.109, 2.27], [-1.573, 8.314, 2.27], [1.573, 5.109, 2.27], [1.573, 3.217, 2.27], [-4.718, 5.109, 2.27], [1.573, 8.314, 2.27], [-1.573, 5.109, 2.27], [-1.573, 3.217, 2.27], [3.145, 2.55, 3.178], [-3.145, 5.681, 3.178], [0.0, 2.55, 3.178], [0.0, 0.584, 3.178], [0.0, 7.647, 3.178], [0.0, 5.681, 3.178], [-3.145, 2.55, 3.178], [3.145, 5.681, 3.178], [0.0, 0.012, 4.994], [0.0, 8.314, 4.994], [3.145, 5.109, 4.994], [3.145, 3.217, 4.994], [-3.145, 5.109, 4.994], [-3.145, 3.217, 4.994], [0.0, 5.109, 4.994], [0.0, 3.217, 4.994], [-1.573, 7.66, 5.909], [-1.573, 5.694, 5.877], [1.573, 2.556, 5.906], [-4.72, 5.69, 5.896], [1.573, 7.654, 5.907], [1.575, 5.691, 5.894], [-1.573, 2.55, 5.907], [4.718, 5.687, 5.908], [-1.574, 5.118, 7.667], [1.581, 5.122, 7.701], [-4.722, 5.122, 7.705], [4.718, 5.126, 7.732], [1.58, 8.325, 7.733], [1.572, 3.227, 7.73], [-1.572, 8.331, 7.734], [-1.571, 3.221, 7.735], [-0.013, 5.719, 8.55], [-3.13, 5.715, 8.563], [0.01, 0.594, 8.63], [3.136, 5.691, 8.633], [0.008, 2.548, 8.646], [0.003, 7.684, 8.648], [3.144, 7.645, 8.651], [-3.144, 7.681, 8.652], [-0.026, 5.137, 10.306], [-3.108, 5.13, 10.326], [0.03, 10.232, 10.465], [3.109, 5.136, 10.472], [0.017, 3.249, 10.47], [-3.147, 3.241, 10.481], [3.148, 3.236, 10.489], [0.005, 8.333, 10.487], [4.718, 5.737, 11.303], [-4.639, 5.689, 11.291], [1.485, 5.688, 11.299], [-1.569, 5.66, 11.368], [-1.561, 2.614, 11.4], [-1.568, 7.682, 11.437], [1.599, 2.575, 11.47], [1.555, 7.664, 11.469], [0.169, 5.097, 13.131], [-3.471, 5.166, 13.184], [-1.461, 3.069, 13.316], [4.726, 5.427, 13.499], [0.614, 2.309, 13.687], [2.499, 7.408, 13.7], [-1.596, 7.559, 13.83], [0.552, 8.025, 15.552], [-1.58, 3.002, 15.532], [2.559, 2.951, 15.567], [0.536, 0.829, 15.623], [2.617, 5.948, 15.642], [-1.589, 6.02, 15.672], [0.511, 5.017, 16.422], [-3.667, 5.006, 16.433], [4.719, 5.018, 16.482], [-1.582, 7.858, 17.546], [0.514, 2.723, 17.559], [2.616, 7.818, 17.562], [-1.578, 1.805, 18.41], [0.509, 6.913, 18.372], [-3.664, 6.921, 18.39], [2.598, 4.852, 18.514], [-1.574, 4.851, 18.496], [-5.748, 4.854, 18.5], [-1.563, 7.726, 20.516], [0.51, 2.631, 20.525], [2.618, 7.724, 20.526], [-3.671, 5.696, 20.619], [4.723, 5.668, 20.61], [0.521, 5.671, 20.585], [2.613, 4.749, 21.45], [-1.592, 4.761, 21.439], [-5.741, 4.742, 21.432], [2.636, 2.486, 22.498], [-1.563, 2.478, 22.549], [0.491, 7.566, 22.538], [2.608, 6.655, 23.282], [-1.6, 6.641, 23.425], [0.557, 1.556, 23.346], [0.439, 4.581, 23.428], [-3.639, 4.532, 23.517], [4.776, 4.611, 23.427]]}}, {"contact_face": "(011)", "contact_strains_percent": [2.3, -1.7], "area_angstrom2": 64.1, "formula": "Al36Cu29Ga40N78Y19", "electron_barrier_eV": 2.0, "hole_barrier_eV": 2.18, "interface_energy_J_per_m2": 0.08, "rough_electron_barrier_at_the_opposite_face_eV": 1.99, "k_mesh": [4, 4, 1], "largest_force_eV_per_angstrom": 0.077, "relaxation_settled": true, "thickest_mixed_layer_angstrom": 1.9, "contact_atoms": 48, "contact_atoms_over_3.6_angstrom_from_the_semiconductors": 27, "structure_from_the_learned_potential": {"lattice_angstrom": [[6.291, 5.098, 0.0], [-6.291, 5.098, 0.0], [0.956, -0.916, 40.407]], "species": ["Cu", "Cu", "Cu", "Cu", "Y", "Y", "Y", "Cu", "Cu", "Cu", "Ga", "Cu", "Ga", "Ga", "Y", "Y", "N", "N", "N", "Ga", "Y", "Y", "N", "Al", "N", "N", "N", "N", "Al", "Al", "Al", "Ga", "Ga", "N", "N", "N", "N", "Ga", "Ga", "Al", "Al", "N", "N", "Al", "Al", "N", "N", "N", "N", "N", "Ga", "N", "Ga", "Ga", "Ga", "Al", "N", "Al", "N", "Al", "N", "Al", "N", "Ga", "N", "Ga", "N", "Ga", "N", "Ga", "N", "Al", "N", "Al", "N", "Al", "N", "Al", "N", "Ga", "N", "Ga", "N", "Ga", "N", "Ga", "N", "Al", "N", "Al", "N", "Al", "N", "Al", "N", "Ga", "N", "Ga", "N", "Ga", "N", "Ga", "N", "Al", "N", "Al", "N", "Al", "N", "Al", "N", "Ga", "N", "Ga", "N", "Ga", "N", "Ga", "N", "Al", "N", "Al", "N", "Al", "N", "Al", "N", "Ga", "N", "Ga", "N", "Ga", "N", "Ga", "N", "Al", "Al", "Al", "Al", "N", "N", "N", "N", "N", "N", "N", "N", "Ga", "Ga", "Ga", "Ga", "Al", "Al", "Al", "Al", "N", "N", "N", "N", "N", "N", "N", "N", "Ga", "Ga", "Ga", "Ga", "Y", "Y", "N", "N", "Y", "Cu", "Cu", "Cu", "Y", "Y", "Y", "Cu", "Cu", "Cu", "Cu", "Cu", "Cu", "Cu", "Cu", "Cu", "Cu", "Cu", "Cu", "Y", "Y", "Y", "Y", "Y", "Y", "Cu", "Cu", "Cu", "Cu", "Cu", "Cu"], "cartesian_positions_angstrom": [[-0.014, 10.53, -18.092], [2.128, 4.197, -17.676], [-2.126, 4.2, -17.683], [-0.0, 5.286, -16.95], [-0.003, 2.365, -16.419], [-2.43, 7.048, -16.948], [2.43, 7.046, -16.951], [4.305, 4.941, -16.65], [-4.311, 4.945, -16.66], [-0.002, 8.487, -17.069], [0.001, 6.948, -15.114], [-0.002, -0.31, -15.11], [4.154, 6.367, -14.505], [-4.145, 6.374, -14.509], [1.693, 4.634, -14.4], [-1.691, 4.632, -14.4], [0.0, 5.698, -13.354], [3.295, 5.308, -13.146], [-3.294, 5.309, -13.148], [0.001, 2.188, -13.281], [-1.692, 8.465, -13.12], [1.688, 8.471, -13.123], [-0.003, 0.171, -13.149], [0.001, 5.147, -11.498], [-0.001, 3.179, -11.538], [-0.002, 8.292, -11.376], [3.229, 3.212, -11.325], [-3.231, 3.213, -11.326], [3.148, 5.124, -11.295], [-3.147, 5.125, -11.296], [-0.001, 10.201, -11.257], [1.603, 2.575, -10.52], [-1.605, 2.576, -10.521], [1.536, 5.656, -10.47], [-1.537, 5.656, -10.47], [-4.722, 5.712, -10.416], [4.72, 5.712, -10.415], [-1.55, 7.603, -10.348], [1.549, 7.604, -10.35], [-1.558, 5.084, -8.63], [1.559, 5.084, -8.63], [1.564, 3.201, -8.671], [-1.565, 3.2, -8.672], [-4.719, 5.117, -8.601], [4.719, 5.118, -8.6], [-1.559, 8.314, -8.588], [1.558, 8.314, -8.589], [-0.0, 5.672, -7.72], [-3.132, 5.678, -7.728], [3.132, 5.678, -7.727], [-0.0, 2.545, -7.738], [-0.0, 0.585, -7.706], [3.159, 7.645, -7.722], [-3.16, 7.645, -7.721], [-0.0, 7.636, -7.674], [0.001, 5.099, -5.895], [-0.0, 3.207, -5.917], [-3.141, 5.107, -5.899], [-3.142, 3.211, -5.911], [3.143, 5.107, -5.898], [3.142, 3.211, -5.911], [0.001, 0.014, -5.889], [-0.0, 8.314, -5.886], [-1.573, 2.55, -4.994], [4.718, 5.681, -4.994], [1.573, 7.647, -4.994], [1.573, 5.681, -4.994], [1.573, 2.55, -4.994], [-4.718, 5.681, -4.994], [-1.573, 7.647, -4.994], [-1.573, 5.681, -4.994], [1.573, 5.109, -3.178], [1.573, 3.217, -3.178], [-1.573, 5.109, -3.178], [-1.573, 3.217, -3.178], [4.718, 5.109, -3.178], [-1.573, 8.314, -3.178], [-4.718, 5.109, -3.178], [1.573, 8.314, -3.178], [0.0, 2.55, -2.27], [0.0, 0.584, -2.27], [-3.145, 2.55, -2.27], [3.145, 5.681, -2.27], [3.145, 2.55, -2.27], [-3.145, 5.681, -2.27], [0.0, 7.647, -2.27], [0.0, 5.681, -2.27], [3.145, 5.109, -0.454], [3.145, 3.217, -0.454], [0.0, 5.109, -0.454], [0.0, 3.217, -0.454], [0.0, 0.012, -0.454], [0.0, 8.314, -0.454], [-3.145, 5.109, -0.454], [-3.145, 3.217, -0.454], [1.573, 2.55, 0.454], [-4.718, 5.681, 0.454], [-1.573, 2.55, 0.454], [4.718, 5.681, 0.454], [-1.573, 7.647, 0.454], [-1.573, 5.681, 0.454], [1.573, 7.647, 0.454], [1.573, 5.681, 0.454], [4.718, 5.109, 2.27], [-1.573, 8.314, 2.27], [1.573, 5.109, 2.27], [1.573, 3.217, 2.27], [-4.718, 5.109, 2.27], [1.573, 8.314, 2.27], [-1.573, 5.109, 2.27], [-1.573, 3.217, 2.27], [3.145, 2.55, 3.178], [-3.145, 5.681, 3.178], [0.0, 2.55, 3.178], [0.0, 0.584, 3.178], [0.0, 7.647, 3.178], [0.0, 5.681, 3.178], [-3.145, 2.55, 3.178], [3.145, 5.681, 3.178], [0.0, 0.012, 4.994], [0.0, 8.314, 4.994], [3.145, 5.109, 4.994], [3.145, 3.217, 4.994], [-3.145, 5.109, 4.994], [-3.145, 3.217, 4.994], [0.0, 5.109, 4.994], [0.0, 3.217, 4.994], [-1.573, 7.647, 5.897], [-1.573, 5.683, 5.907], [1.573, 2.551, 5.898], [-4.719, 5.684, 5.905], [1.575, 7.655, 5.904], [1.573, 5.69, 5.894], [-1.574, 2.559, 5.904], [4.717, 5.691, 5.889], [4.717, 5.112, 7.677], [1.575, 5.112, 7.686], [-4.718, 5.112, 7.712], [-1.571, 5.113, 7.717], [1.577, 3.216, 7.729], [-1.578, 8.314, 7.729], [-1.575, 3.221, 7.74], [1.574, 8.316, 7.741], [3.151, 5.706, 8.578], [-0.021, 0.594, 8.591], [0.02, 5.685, 8.606], [-3.148, 5.672, 8.629], [-3.147, 7.628, 8.627], [-0.003, 7.646, 8.63], [0.002, 2.558, 8.633], [3.147, 7.676, 8.662], [3.158, 5.113, 10.323], [-0.046, 10.212, 10.367], [0.048, 5.113, 10.399], [-3.148, 5.11, 10.455], [-0.022, 8.321, 10.465], [3.142, 3.229, 10.466], [0.015, 3.218, 10.473], [-3.145, 3.208, 10.54], [-4.761, 5.69, 11.262], [-1.541, 5.703, 11.261], [1.625, 5.683, 11.36], [4.69, 5.668, 11.401], [1.52, 7.656, 11.417], [-1.597, 7.675, 11.424], [-1.528, 2.55, 11.428], [1.595, 2.558, 11.428], [3.056, 5.288, 13.16], [-5.594, 5.294, 13.291], [1.273, 8.138, 13.342], [-1.31, 3.033, 13.364], [-0.996, 5.344, 13.378], [-3.178, 3.29, 13.661], [0.945, 3.202, 13.69], [-1.251, 8.268, 13.765], [2.979, 2.59, 15.535], [0.992, 7.704, 15.543], [-1.159, 2.633, 15.602], [0.981, 4.668, 15.681], [5.105, 4.636, 15.703], [-3.251, 4.758, 15.736], [-5.386, 5.689, 16.429], [3.039, 5.695, 16.397], [-1.112, 5.7, 16.412], [-1.173, 7.932, 17.588], [-3.238, 2.86, 17.625], [0.954, 2.824, 17.647], [-1.138, 3.787, 18.514], [3.044, 3.804, 18.44], [0.928, 8.93, 18.27], [0.956, 5.869, 18.528], [5.029, 5.897, 18.501], [-3.146, 5.882, 18.474], [-1.087, 8.171, 20.674], [-3.32, 3.079, 20.694], [0.962, 3.073, 20.675], [-5.34, 5.287, 20.141], [-1.204, 5.132, 20.65], [3.11, 5.128, 20.636], [0.954, 5.973, 21.508], [5.354, 6.04, 21.504], [-3.451, 6.036, 21.506]]}, "structure_relaxed_in_r2scan": {"lattice_angstrom": [[6.291, 5.098, 0.0], [-6.291, 5.098, 0.0], [0.978, -1.01, 40.389]], "species": ["Cu", "Cu", "Cu", "Cu", "Y", "Y", "Y", "Cu", "Cu", "Cu", "Ga", "Cu", "Ga", "Ga", "Y", "Y", "N", "N", "N", "Ga", "Y", "Y", "N", "Al", "N", "N", "N", "N", "Al", "Al", "Al", "Ga", "Ga", "N", "N", "N", "N", "Ga", "Ga", "Al", "Al", "N", "N", "Al", "Al", "N", "N", "N", "N", "N", "Ga", "N", "Ga", "Ga", "Ga", "Al", "N", "Al", "N", "Al", "N", "Al", "N", "Ga", "N", "Ga", "N", "Ga", "N", "Ga", "N", "Al", "N", "Al", "N", "Al", "N", "Al", "N", "Ga", "N", "Ga", "N", "Ga", "N", "Ga", "N", "Al", "N", "Al", "N", "Al", "N", "Al", "N", "Ga", "N", "Ga", "N", "Ga", "N", "Ga", "N", "Al", "N", "Al", "N", "Al", "N", "Al", "N", "Ga", "N", "Ga", "N", "Ga", "N", "Ga", "N", "Al", "N", "Al", "N", "Al", "N", "Al", "N", "Ga", "N", "Ga", "N", "Ga", "N", "Ga", "N", "Al", "Al", "Al", "Al", "N", "N", "N", "N", "N", "N", "N", "N", "Ga", "Ga", "Ga", "Ga", "Al", "Al", "Al", "Al", "N", "N", "N", "N", "N", "N", "N", "N", "Ga", "Ga", "Ga", "Ga", "Y", "Y", "N", "N", "Y", "Cu", "Cu", "Cu", "Y", "Y", "Y", "Cu", "Cu", "Cu", "Cu", "Cu", "Cu", "Cu", "Cu", "Cu", "Cu", "Cu", "Cu", "Y", "Y", "Y", "Y", "Y", "Y", "Cu", "Cu", "Cu", "Cu", "Cu", "Cu"], "cartesian_positions_angstrom": [[-0.01, 10.55, -18.047], [2.126, 4.265, -17.687], [-2.128, 4.268, -17.692], [0.003, 5.352, -16.971], [0.001, 2.449, -16.458], [-2.386, 7.137, -16.941], [2.389, 7.121, -16.943], [4.289, 5.066, -16.652], [-4.292, 5.074, -16.662], [0.007, 8.555, -16.959], [0.0, 6.93, -15.057], [0.0, -0.127, -15.086], [4.037, 6.5, -14.485], [-4.038, 6.498, -14.486], [1.696, 4.637, -14.395], [-1.696, 4.636, -14.4], [-0.001, 5.63, -13.326], [3.296, 5.328, -13.142], [-3.296, 5.326, -13.144], [-0.0, 2.174, -13.3], [-1.682, 8.522, -13.154], [1.683, 8.518, -13.153], [0.0, 0.172, -13.119], [-0.001, 5.122, -11.49], [-0.0, 3.161, -11.525], [-0.0, 8.292, -11.371], [3.232, 3.217, -11.324], [-3.232, 3.217, -11.323], [3.144, 5.126, -11.295], [-3.144, 5.126, -11.296], [0.0, 10.202, -11.25], [1.604, 2.571, -10.528], [-1.605, 2.571, -10.528], [1.536, 5.652, -10.454], [-1.537, 5.652, -10.454], [-4.717, 5.711, -10.401], [4.717, 5.711, -10.4], [-1.545, 7.603, -10.368], [1.545, 7.603, -10.368], [-1.558, 5.084, -8.634], [1.558, 5.084, -8.633], [1.566, 3.2, -8.663], [-1.566, 3.2, -8.663], [-4.716, 5.114, -8.604], [4.716, 5.114, -8.604], [-1.56, 8.31, -8.586], [1.56, 8.31, -8.586], [-0.0, 5.675, -7.713], [-3.132, 5.678, -7.72], [3.132, 5.678, -7.72], [-0.0, 2.543, -7.743], [0.0, 0.582, -7.701], [3.159, 7.643, -7.727], [-3.159, 7.643, -7.728], [-0.0, 7.636, -7.681], [-0.0, 5.099, -5.901], [0.0, 3.206, -5.912], [-3.142, 5.106, -5.904], [-3.142, 3.21, -5.906], [3.142, 5.106, -5.904], [3.142, 3.21, -5.906], [0.0, 0.012, -5.894], [-0.0, 8.313, -5.88], [-1.573, 2.55, -4.994], [4.718, 5.681, -4.994], [1.573, 7.647, -4.994], [1.573, 5.681, -4.994], [1.573, 2.55, -4.994], [-4.718, 5.681, -4.994], [-1.573, 7.647, -4.994], [-1.573, 5.681, -4.994], [1.573, 5.109, -3.178], [1.573, 3.217, -3.178], [-1.573, 5.109, -3.178], [-1.573, 3.217, -3.178], [4.718, 5.109, -3.178], [-1.573, 8.314, -3.178], [-4.718, 5.109, -3.178], [1.573, 8.314, -3.178], [0.0, 2.55, -2.27], [0.0, 0.584, -2.27], [-3.145, 2.55, -2.27], [3.145, 5.681, -2.27], [3.145, 2.55, -2.27], [-3.145, 5.681, -2.27], [0.0, 7.647, -2.27], [0.0, 5.681, -2.27], [3.145, 5.109, -0.454], [3.145, 3.217, -0.454], [0.0, 5.109, -0.454], [0.0, 3.217, -0.454], [0.0, 0.012, -0.454], [0.0, 8.314, -0.454], [-3.145, 5.109, -0.454], [-3.145, 3.217, -0.454], [1.573, 2.55, 0.454], [-4.718, 5.681, 0.454], [-1.573, 2.55, 0.454], [4.718, 5.681, 0.454], [-1.573, 7.647, 0.454], [-1.573, 5.681, 0.454], [1.573, 7.647, 0.454], [1.573, 5.681, 0.454], [4.718, 5.109, 2.27], [-1.573, 8.314, 2.27], [1.573, 5.109, 2.27], [1.573, 3.217, 2.27], [-4.718, 5.109, 2.27], [1.573, 8.314, 2.27], [-1.573, 5.109, 2.27], [-1.573, 3.217, 2.27], [3.145, 2.55, 3.178], [-3.145, 5.681, 3.178], [0.0, 2.55, 3.178], [0.0, 0.584, 3.178], [0.0, 7.647, 3.178], [0.0, 5.681, 3.178], [-3.145, 2.55, 3.178], [3.145, 5.681, 3.178], [0.0, 0.012, 4.994], [0.0, 8.314, 4.994], [3.145, 5.109, 4.994], [3.145, 3.217, 4.994], [-3.145, 5.109, 4.994], [-3.145, 3.217, 4.994], [0.0, 5.109, 4.994], [0.0, 3.217, 4.994], [-1.574, 7.644, 5.904], [-1.573, 5.683, 5.9], [1.572, 2.547, 5.904], [-4.719, 5.683, 5.9], [1.574, 7.653, 5.912], [1.572, 5.689, 5.884], [-1.575, 2.555, 5.912], [4.718, 5.689, 5.884], [4.714, 5.108, 7.686], [1.566, 5.109, 7.686], [-4.726, 5.108, 7.721], [-1.577, 5.109, 7.722], [1.57, 3.212, 7.72], [-1.585, 8.309, 7.72], [-1.581, 3.215, 7.736], [1.567, 8.312, 7.736], [3.14, 5.702, 8.561], [-0.024, 0.588, 8.597], [0.011, 5.685, 8.596], [-3.153, 5.672, 8.618], [-3.153, 7.626, 8.637], [-0.014, 7.644, 8.638], [-0.0, 2.547, 8.64], [3.139, 7.668, 8.669], [3.138, 5.111, 10.323], [-0.059, 10.21, 10.406], [0.039, 5.111, 10.407], [-3.159, 5.111, 10.458], [-0.037, 8.317, 10.452], [3.131, 3.225, 10.453], [0.01, 3.218, 10.454], [-3.158, 3.212, 10.528], [-4.765, 5.696, 11.263], [-1.549, 5.696, 11.252], [1.615, 5.681, 11.34], [4.657, 5.679, 11.35], [1.5, 7.644, 11.411], [-1.613, 7.664, 11.43], [-1.529, 2.545, 11.416], [1.585, 2.566, 11.434], [3.112, 5.347, 13.163], [-5.349, 5.354, 13.391], [1.255, 8.136, 13.316], [-1.301, 3.04, 13.326], [-1.04, 5.358, 13.387], [-3.175, 3.265, 13.627], [0.971, 3.274, 13.678], [-1.072, 8.374, 13.686], [3.101, 2.658, 15.438], [1.034, 7.72, 15.522], [-1.145, 2.656, 15.549], [1.015, 4.715, 15.658], [5.178, 4.715, 15.668], [-3.211, 4.835, 15.658], [-5.331, 5.744, 16.432], [3.083, 5.708, 16.378], [-1.07, 5.712, 16.425], [-1.139, 7.99, 17.556], [-3.212, 2.939, 17.594], [0.99, 2.907, 17.581], [-1.107, 3.834, 18.452], [3.08, 3.841, 18.387], [0.948, 8.954, 18.279], [0.99, 5.904, 18.525], [5.061, 5.94, 18.489], [-3.13, 5.914, 18.458], [-1.057, 8.159, 20.642], [-3.298, 3.056, 20.67], [0.98, 3.114, 20.621], [-5.317, 5.265, 20.177], [-1.183, 5.139, 20.647], [3.127, 5.133, 20.624], [0.976, 6.0, 21.516], [5.386, 6.015, 21.539], [-3.436, 6.01, 21.538]]}}], "notes_on_the_results": {"notes": ["in all of its cells the two crystals have mixed, so the interface isn't abrupt: the barrier there is that of the mixed layer found, and not of the contact's own crystal and face, and the interface energy includes the heat of that reaction, as far as this thin cell and short search let it go", "the search could add or remove atoms at the chemical potentials given, as if from a reservoir, and the interface energy includes what that gained; had the two crystals been their only source, with pure elements left over or the alloy's proportions shifted, the same cells would give 0.37 J/m², or less if those elements reacted in turn"]}, "run_times": ["structure search with the learned potential PET-MAD, 2 runs (199 to 202 atoms): 866 to 1,085 s each on 16 vCPUs (AMD EPYC, Intel Xeon).", "r²SCAN relaxation in our DFT code, 2 runs (199 to 202 atoms): 281 to 341 s each on 16 vCPUs (AMD EPYC).", "r²SCAN single point in our DFT code (199 atoms): 1,574 s on 16 vCPUs (AMD EPYC).", "r²SCAN single point in our DFT code (202 atoms): 391 s on 16 vCPUs (Intel Xeon)."]}